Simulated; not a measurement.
{"formula": "Ac3Ta2N5S2", "space_group": "I4/mmm", "property": "spin–orbit splittings at the band edges", "method": {"name": "r²SCAN with spin–orbit coupling", "program": "dft", "known_error": "In our tests on 11 semiconductors with no atom heavier than tellurium, r²SCAN's split-off energies were typically 5% under the measured ones (in Carrier and Wei, arXiv:cond-mat/0403409), while its gaps are usually too narrow, and its spin splittings have had only one test against measurement (Sakano et al., arXiv:1205.3005)."}, "notes": ["The bands, and so the gap, were made self-consistent with spin–orbit coupling, with no atom moved.", "The crystal has an inversion, which with time reversal keeps every level twofold, so no band's spins are split.", "Coordinates of k are in the reciprocal axes of the conventional cell."], "structure": {"cell": {"a": 4.163, "c": 23.777}, "sites": [["Ac", "2a", 0, 0, 0], ["Ac", "4e", 0, 0, 0.1662], ["Ta", "4e", 0, 0, 0.4176], ["N", "2b", 0, 0, 0.5], ["N", "8g", 0, 0.5, 0.0901], ["S", "4e", 0, 0, 0.2998]], "relaxed_in": "r²SCAN", "starting_structure": "a calculated one from the Alexandria database"}, "values": {"r²SCAN_gap_without_the_coupling_eV": 0.63, "r²SCAN_gap_with_the_coupling_eV": 0.6, "valence_top_at": "near k = (0.5, 0.5, 0.08)", "conduction_bottom_at": "Γ", "valence_spin_splitting_meV": 0, "valence_spin_splitting_coefficient_α_eV_Å": 0, "conduction_spin_splitting_meV": 0, "conduction_spin_splitting_coefficient_α_eV_Å": 0}, "ground_state": {"method": "r²SCAN", "program": "dft", "energy_above_hull_meV_per_atom": 0, "magnetic_order": "none"}, "notes_on_the_results": {"notes": ["Without the coupling, neither edge is a threefold level that lies clear of the other bands, so no split-off energy is given.", "The remaining notes are on the crystal's structure and ground state.", "At its size, the gap in r²SCAN is typically 20 to 40% too narrow, by our tests, and can be under half the real one."]}, "run_times": {"this_property": ["r²SCAN+SOC single point with band energies (12 atoms, 100 k-points, with a search for the band edges over many further k-points): 3.0 min on 16 vCPUs (Intel Xeon)."]}}